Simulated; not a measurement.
{"property": "how strain changes a hop's barrier", "host": "monoclinic HfO2", "formula": "HfO2", "defect": "an interstitial C", "symbol": "C_i", "method": "Plane-wave PAW DFT in our DFT code, in a supercell of 144 sites with one k-point away from Γ, Gaussian smearing of 0.01 eV and no symmetry, at 0 K and without vibrations, dispersion or spin–orbit coupling. The starts are the lowest form and the highest saddle of the lowest path for long-range travel that a search with elastic bands had found in r²SCAN, without strain and with an older build. r²SCAN relaxed the atoms to 0.005 eV/Å without strain, and to 0.01 at each strain of the series. The saddle, to twice those forces, came from a minimum-mode search that tested its curvature and order once but not its ends, and was mostly followed by relaxations across that mode and our own Newton steps along it. HSE06 and PBEsol each moved the atoms again, without strain. Each method has its own lattice and elastic constants, and its cutoff's middle is 570 eV in r²SCAN, 510 eV in HSE06 and 510 eV in PBEsol. Each relaxed cell was searched for lower electronic states. A strained one starts from the unstrained structure and magnetic order, so another form may come lower under strain. Dipoles come from the stress less the perfect supercell's, averaged over the defect's own symmetry. Charged formation energies have Kumagai and Oba's correction, with r²SCAN's static permittivity and its slope in the strain. Their dipoles take the band edge's own slope, in place of the program's estimated offset. A barrier is a plain difference of energies.", "known_error": "This kind missed its check against measurements. The main methods missed five measured migration volumes, all small, by 93% of their mean size on average. Only one was in a host with a gap, germanium, where r²SCAN has the right sign but over twice the size. No saddle's anisotropy was checked. A migration volume can depend on the supercell's size, mostly in oxides and Ge. In r²SCAN a larger supercell changed 13 of 77 migration volumes by over 10% and 0.5 Å³, with a median of 19% among those. Ten of them were among the 32 in oxides, and two among the five in Ge.", "definitions": "Strain and stress are positive in tension. The conventional cell's a lies along x and its b in the plane of x and y, and tensors are listed as xx, yy, zz, yz, xz and xy. The elastic dipole is minus the formation energy's slope in the strain, with the atoms' chemical potentials fixed. The relaxation volume is that energy's slope in the pressure, where 1 Å³ is 6.24 meV/GPa. It's the crystal's change of volume at a fixed number of sites. An atom's listed neighbours are only its nearest, and may leave out bonds that are over about a tenth longer. A charged defect's values depend on where its electrons go, and have the Fermi level tied to the valence band's top unless they name the conduction band. Where a strain splits either edge, dipoles and slopes take its mean. The barrier is the saddle's energy over the lowest form's, which needn't lie beside it, and leaves out the defect's formation. The migration dipole is the saddle's less the mean over the lowest form's orientations, and a positive migration volume means that pressure raises the barrier. Under biaxial strain the crystal is a film on the named plane with a free face, and under uniaxial stress a bar along the named direction with free sides, both by linear elasticity.", "notes": ["Another path's top lay within 0.15 eV of this saddle, and could come lower under strain.", "This charge needn't be the stable one at a given Fermi level.", "Without strain, one such path runs only within one plane, or any equivalent one, and the search found none as low that spreads further.", "At a biaxial strain of -2% in r²SCAN, the saddle may have changed its form, as an atom moved 0.39 Å."], "host_crystal": {"space_group": "P2_1/c", "a_b_c_Å": {"r²SCAN": [5.113, 5.182, 5.295], "HSE06": [5.127, 5.174, 5.302], "PBEsol": [5.096, 5.177, 5.271]}, "β_in_r²SCAN_degrees": 99.5, "volume_per_atom_Å3": {"r²SCAN": 11.53, "HSE06": 11.56, "PBEsol": 11.43}, "bulk_modulus_GPa": {"r²SCAN": 195, "HSE06": 209, "PBEsol": 185}, "elastic_constants_in_r²SCAN_GPa": {"C11": 346, "C12": 180, "C13": 97, "C15": 48, "C22": 431, "C23": 173, "C25": -9, "C33": 280, "C35": 8, "C44": 96, "C46": -11, "C55": 100, "C66": 142}, "band_gap_eV": {"r²SCAN": 4.59, "HSE06": 5.72, "PBEsol": 3.97}, "gap_under_pressure_meV_per_GPa": {"r²SCAN": 5.4, "HSE06": 0.4, "PBEsol": 9.3}}, "lowest_form": {"charge": -2, "net_spin_μB": 0, "structure_in_r²SCAN": {"point_group_within_0.1_Å": "1", "in_words": "One C has 1 O at 1.40 Å and 4 Hf at 2.06 to 2.21 Å, and lies on a site of O, which in the perfect crystal has 4 neighbours at a mean 2.20 Å. One O lies between the sites, with 1 C at 1.40 Å and 2 Hf at 2.15 to 2.27 Å.", "nearest_atoms_Å": ["O -0.47 0.42 0.30", "C 0.47 -0.42 -0.30", "Hf 2.00 -1.48 -1.20", "Hf -0.18 1.05 -1.73", "Hf 1.55 0.62 1.31", "Hf -0.64 -1.90 0.92"]}, "Bader_charges_and_volumes_in_r²SCAN": "C -0.97 e and 10.9 Å³; O -1.18 e and 9.5 Å³; the perfect host's Hf +2.73 e and 9.8 Å³; the perfect host's O -1.36 e and 12.4 Å³", "elastic_dipole_eV": {"r²SCAN": [20.2, 8.3, 12.5, -2.4, -1.9, 1.2], "HSE06": [19.1, 8.4, 9.6, -2.5, -1.5, 1.2], "PBEsol": [20.0, 7.5, 13.8, -2.4, -2.3, 1.3]}, "relaxation_volume_Å3": {"r²SCAN": 13.1, "HSE06": 10.4, "PBEsol": 14.4}, "relaxation_volume_with_the_Fermi_level_at_the_conduction_band_Å3": {"r²SCAN": 11.3, "HSE06": 10.3, "PBEsol": 11.5}}, "saddle": {"charge": -2, "net_spin_μB": 0, "structure_in_r²SCAN": {"point_group_within_0.1_Å": "1", "in_words": "One C lies between the sites, with 1 O at 1.60 Å, 1 Hf at 2.15 Å and 2 Hf at 2.31 to 2.33 Å. The host's other largest moves are O by 0.73 Å and O by 0.47 Å.", "nearest_atoms_Å": ["C 0.00 0.00 0.00", "O 0.95 -1.08 0.69", "Hf -0.29 0.81 1.98", "Hf 0.00 -2.16 -0.83", "Hf 2.29 0.30 -0.26", "O -1.33 1.94 0.33", "O -1.93 -1.49 -0.95"]}, "Bader_charges_and_volumes_in_r²SCAN": "C -1.03 e and 11.6 Å³", "elastic_dipole_eV": {"r²SCAN": [17.7, 7.5, 17.9, 5.0, 4.1, 3.1], "HSE06": [15.8, 5.5, 14.9, 5.0, 4.3, 3.9], "PBEsol": [19.1, 10.3, 19.5, 5.2, 3.8, 1.1]}, "relaxation_volume_Å3": {"r²SCAN": 13.3, "HSE06": 10.2, "PBEsol": 15.4}, "relaxation_volume_with_the_Fermi_level_at_the_conduction_band_Å3": {"r²SCAN": 11.5, "HSE06": 10.1, "PBEsol": 12.4}}, "hop": {"largest_moves_between_its_ends": "C by (-1.3, 1.8, -1.2) Å and O by (-1.0, 0.6, 0.5) Å", "barrier_eV": {"r²SCAN": 2.1, "HSE06": 2.14, "PBEsol": 2.1}, "migration_dipole_eV": {"r²SCAN": [-2.5, -0.8, 5.4, 5.0, 6.0, 3.1], "HSE06": [-3.3, -2.8, 5.4, 5.0, 5.8, 3.9], "PBEsol": [-0.8, 2.9, 5.8, 5.2, 6.1, 1.1]}, "migration_volume_Å3": {"r²SCAN": 0.2, "HSE06": -0.1, "PBEsol": 1.0}, "slopes_of_the_barrier": {"meV_per_%_of_biaxial_strain": {"(0 0 1)": {"r²SCAN": 104, "HSE06": 131, "PBEsol": 50}}, "meV_per_%_of_strain_under_uniaxial_stress": {"[1 0 0]": {"r²SCAN": 58, "HSE06": 57, "PBEsol": 57}}}, "classical_rates_with_an_assumed_prefactor_of_1e13_per_s": {"at_400_°C": {"log10_of_hops_per_s": {"r²SCAN": -2.7, "HSE06": -3.1, "PBEsol": -2.7}, "factor_at_1_GPa_of_pressure": {"r²SCAN": 0.97, "HSE06": 1.0, "PBEsol": 0.9}, "range_of_the_methods_in_decades": 0.3}, "at_1000_°C": {"log10_of_hops_per_s": {"r²SCAN": 4.7, "HSE06": 4.5, "PBEsol": 4.7}, "factor_at_1_GPa_of_pressure": {"r²SCAN": 0.99, "HSE06": 1.0, "PBEsol": 0.95}, "range_of_the_methods_in_decades": 0.2}}}, "agreement_of_the_methods": "Each of the defect's volumes and slopes has 3 methods. Of the 7 that aren't close to zero, they differ on the sign of 1 (the migration volume), and their range is a median 28% of the largest size. With r²SCAN in VASP at 600 eV, on the same lattice, elastic constants and k-points, the migration volume is 0.3 Å³ against 0.2, which differs by 0% of the host's volume per atom. Its dipole's components change by up to 0.2 eV and its principal values by 0.2, of at most 11.5.", "series_in_r²SCAN": {"hydrostatic_pressure": {"volume_change_%": [-1.5, 0.0, 1.5], "pressure_GPa": [2.81, 0.0, -3.03], "lowest_form": {"mean_distance_from_C_to_its_1_nearest_O_Å": [1.404, 1.404, 1.404]}, "saddle": {"mean_distance_from_C_to_its_1_nearest_O_Å": [1.592, 1.597, 1.628]}, "barrier_eV": [2.114, 2.101, 2.125]}, "biaxial_strain_on_(0 0 1)": {"strain_%": [-2.0, -1.0, 0.0, 1.0, 2.0], "stress_GPa": [-8.93, -4.41, 0.0, 4.25, 8.31], "volume_change_per_unit_strain": 1.05, "lowest_form": {"mean_distance_from_C_to_its_1_nearest_O_Å": [1.405, 1.404, 1.404, 1.404, 1.405]}, "saddle": {"mean_distance_from_C_to_its_1_nearest_O_Å": [1.562, 1.583, 1.597, 1.619, 1.724]}, "barrier_eV": [1.847, 1.978, 2.101, 2.184, 2.219]}, "uniaxial_stress_along_[1 0 0]": {"strain_%": [-1.0, 0.0, 1.0], "stress_GPa": [-2.36, 0.0, 2.48], "volume_change_per_unit_strain": 0.52, "lowest_form": {"mean_distance_from_C_to_its_1_nearest_O_Å": [1.404, 1.404, 1.405]}, "saddle": {"mean_distance_from_C_to_its_1_nearest_O_Å": [1.602, 1.597, 1.591]}, "barrier_eV": [2.038, 2.101, 2.151]}}, "run_times": ["r²SCAN relaxation and search for lower states of the perfect supercell, in our DFT code (144 atoms): 178 s on 16 vCPUs (AMD EPYC).", "r²SCAN relaxation and search for lower states, in our DFT code (145 atoms): 149 s on 16 vCPUs (AMD EPYC).", "r²SCAN relaxations and searches for lower states under strain of the perfect supercell, in our DFT code, 3 runs (144 atoms): 237 to 475 s each on 16 vCPUs (AMD EPYC).", "r²SCAN relaxations and searches for lower states under strain, in our DFT code (145 atoms): 1,012 s on 16 vCPUs (AMD EPYC).", "r²SCAN saddle search and search for lower states, in our DFT code (145 atoms): 637 s on 16 vCPUs (AMD EPYC).", "r²SCAN saddle searches and searches for lower states under strain, in our DFT code (145 atoms): 2,670 s on 16 vCPUs (AMD EPYC).", "HSE06 relaxation and search for lower states of the perfect supercell, in our DFT code (144 atoms): 42 s on one H200.", "HSE06 relaxation and search for lower states, in our DFT code (145 atoms): 47 s on one H200.", "HSE06 saddle search and search for lower states, in our DFT code (145 atoms): 47 s on one H200.", "PBEsol relaxation and search for lower states of the perfect supercell, in our DFT code (144 atoms): 105 s on 8 vCPUs (AMD EPYC).", "PBEsol relaxation and search for lower states, in our DFT code (145 atoms): 159 s on 8 vCPUs (AMD EPYC).", "PBEsol saddle search and search for lower states, in our DFT code (145 atoms): 307 s on 8 vCPUs (AMD EPYC)."]}